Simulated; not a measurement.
{"formula": "Zr3Fe2Co", "space_group": "P4/mmm", "property": "electric field gradients and quadrupole couplings", "method": {"name": "r²SCAN", "program": "dft", "known_error": "In our tests on 74 crystals, none a known magnet or with a U, 83 quadrupole couplings lay typically 10% from the measured ones, but small ones can be far off, and in four salts with nearly degenerate d orbitals Fe's Mössbauer splittings were mostly 1.6 to 3 times too large."}, "notes": ["The gradients are for atoms at rest. Vzz is the tensor's principal value of largest size. A coupling is the size of eQVzz/h, for the isotope's tabulated quadrupole moment Q (Stone, IAEA, INDC(NDS)-0833, 2021). A site's number counts its element's sites in the structure's order.", "The gradients are those of the magnetic state, whose order, uneven filling of the orbitals or slight distortion can give a site a gradient or an asymmetry that the structure's symmetry forbids. Where it makes a site's atoms differ, the largest is given. An NQR line leaves out the hyperfine field of that order, which would split it.", "The remaining notes are on the crystal's structure and ground state.", "r²SCAN puts the magnetic metals Cr, Fe and Co too low in energy beside many of their compounds, so one that has been made can seem unstable, most of all where that element is among its competing phases.", "r²SCAN can give a metal moments that are too large, or that the real one lacks, and can choose the wrong order."], "caution": "Some of these results are doubtful; see the notes after them.", "structure": {"cell": {"a": 3.201, "c": 9.637}, "sites": [["Zr", "1a", 0, 0, 0], ["Zr", "2g", 0, 0, 0.3312], ["Fe", "2h", 0.5, 0.5, 0.1684], ["Co", "1d", 0.5, 0.5, 0.5]], "relaxed_in": "r²SCAN", "starting_structure": "a guess, made by putting other elements into a known structure and scaling its cell"}, "values": {"sites": {"Zr1": {"Vzz_1e21_V_per_m2": -0.73, "asymmetry": 0.0, "isotope": "91Zr", "quadrupole_coupling_size_MHz": 3.1, "highest_NQR_line_MHz": 0.93}, "Zr2": {"Vzz_1e21_V_per_m2": 0.02}, "Fe": {"Vzz_1e21_V_per_m2": -0.03}, "Co": {"Vzz_1e21_V_per_m2": -0.63, "asymmetry": 0.0, "Vzz_axis": "along c", "isotope": "59Co", "quadrupole_coupling_size_MHz": 6.42, "highest_NQR_line_MHz": 1.38}}}, "ground_state": {"method": "r²SCAN", "program": "dft", "energy_above_hull_meV_per_atom": 80, "magnetic_order": "ferrimagnetic"}, "notes_on_the_results": {"notes": ["At Co, a coarser mesh of k-points changes the gradient by 7%.", "By Löwdin's projections, Co's d orbitals hold 7.80 electrons, and dxy + dx²−y² − (dxz + dyz)/2 − dz² is −0.01, with z along the axis of Vzz. These counts move charge from anions to cations, so they compare only between sites with like neighbours, and to about 0.03 electron. A positive imbalance makes Vzz more positive, but uneven p orbitals, which aren't counted, often outweigh it.", "At Zr1, Zr2 and Fe, a coarser mesh of k-points may change the gradient by up to a quarter, or by 0.04 × 10²¹ V/m² where it is small.", "At Zr2 the asymmetry comes out as 0.00, and 91Zr's coupling and highest NQR line as 0.065 and 0.019 MHz. Only Vzz is given as a value, and it shows only that the gradient is near zero, since in a metal so small a one may be mostly the k-mesh's noise.", "At Fe the asymmetry comes out as 0.00. Only Vzz is given as a value, and it shows only that the gradient is near zero, since in a metal so small a one may be mostly the k-mesh's noise."]}, "run_times": {"this_property": ["r²SCAN single point with electric field gradients, 2 runs (6 atoms, spin-polarised): 43 s (1,960 k-points) and 73 s (3,888 k-points) on 16 vCPUs (AMD EPYC).", "r²SCAN single point (6 atoms, 1,024 k-points, spin-polarised): 91 s on 4 vCPUs (AMD EPYC).", "Together these used 37 vCPU-minutes."]}}